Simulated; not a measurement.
{"formula": "VCr4Ga", "space_group": "C2/m", "property": "electric field gradients and quadrupole couplings", "method": {"name": "r²SCAN", "program": "dft", "known_error": "In our tests on 74 crystals, none a known magnet or with a U, 83 quadrupole couplings lay typically 10% from the measured ones, but small ones can be far off, and in four salts with nearly degenerate d orbitals Fe's Mössbauer splittings were mostly 1.6 to 3 times too large."}, "notes": ["The gradients are for atoms at rest. Vzz is the tensor's principal value of largest size. A coupling is the size of eQVzz/h, for the isotope's tabulated quadrupole moment Q (Stone, IAEA, INDC(NDS)-0833, 2021). A site's number counts its element's sites in the structure's order.", "The gradients are those of the magnetic state, whose order, uneven filling of the orbitals or slight distortion can give a site a gradient or an asymmetry that the structure's symmetry forbids. Where it makes a site's atoms differ, the largest is given. An NQR line leaves out the hyperfine field of that order, which would split it.", "The remaining notes are on the crystal's structure and ground state.", "r²SCAN puts the magnetic metals Cr, Fe and Co too low in energy beside many of their compounds, so one that has been made can seem unstable, most of all where that element is among its competing phases.", "r²SCAN can give a metal moments that are too large, or that the real one lacks, and can choose the wrong order.", "r²SCAN's large moments on Cr made several metals' volumes over 5% too large in our tests."], "caution": "Some of these results are doubtful; see the notes after them.", "values": {"sites": {"V": {"Vzz_1e21_V_per_m2": 3.77, "asymmetry": 0.57, "isotope": "51V", "quadrupole_coupling_size_MHz": 4.74, "highest_NQR_line_MHz": 0.981}, "Cr1": {"Vzz_1e21_V_per_m2": -1.29, "asymmetry": 0.2, "isotope": "53Cr", "quadrupole_coupling_size_MHz": 4.68, "highest_NQR_line_MHz": 2.36}, "Cr2": {"Vzz_1e21_V_per_m2": -1.05, "asymmetry": 0.75, "isotope": "53Cr", "quadrupole_coupling_size_MHz": 3.81, "highest_NQR_line_MHz": 2.08}, "Ga": {"Vzz_1e21_V_per_m2": 3.5, "asymmetry": 0.57, "Vzz_axis": "along b", "isotope": "69Ga", "quadrupole_coupling_size_MHz": 14.5, "highest_NQR_line_MHz": 7.62}}}, "structure": {"cell": {"a": 9.458, "b": 3.022, "c": 5.914, "beta": 108.1}, "sites": [["V", "2a", 0, 0, 0], ["Cr", "4i", 0.3261, 0, 0.6689], ["Cr", "4i", 0.331, 0, 0.1597], ["Ga", "2c", 0, 0, 0.5]], "relaxed_in": "r²SCAN", "starting_structure": "a calculated one from the Alexandria database"}, "ground_state": {"method": "r²SCAN", "program": "dft", "energy_above_hull_meV_per_atom": 39, "magnetic_order": "antiferromagnetic"}, "notes_on_the_results": {"notes": ["By Löwdin's projections, Ga's p orbital along the axis of Vzz holds 0.80 electrons, and the two across it 0.97 each on average. These counts move charge from anions to cations, so they compare only between sites with like neighbours, and to about 0.03 electron. In our tests an imbalance of under 0.2 electron followed the gradient poorly.", "At V, Cr1 and Cr2, a coarser mesh of k-points may change the gradient by up to a quarter, or by 0.04 × 10²¹ V/m² where it is small."]}, "run_times": {"this_property": ["r²SCAN single point with electric field gradients, 2 runs (12 atoms, spin-polarised): 43 s (540 k-points) and 74 s (1,152 k-points) on 16 vCPUs (AMD EPYC).", "r²SCAN single point (12 atoms, 540 k-points, spin-polarised): 51 s on 16 vCPUs (AMD EPYC).", "Together these used 45 vCPU-minutes."]}}